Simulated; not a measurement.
{"material": "amorphous B₃₇Al₂₉Ca₂₃Na₁₁ oxide", "family": "silicate glasses and oxynitrides", "design": {"base": "B", "second": "Na", "second_percent": 11, "third": "Al", "third_percent": 29, "fourth": "Ca", "fourth_percent": 23, "nitrogen": 0}, "nominal_atomic_percent": {"Al": 12.75, "B": 16.26, "Ca": 10.11, "Na": 4.84, "O": 56.04}, "method": "One cell of this glass, which learned potentials quenched from the melt and DFT then relaxed. One cell's values scatter about the glass's. Springs kept the hot anions from pairing. So fast a quench leaves more disorder than a real glass has, and the composition may really crystallise or unmix. VASP then calculated the cells in r²SCAN+rVV10 at one k-point, without spin. A cell counts as relaxed if no force is over 0.15 eV/Å. A learned potential proposes how the ions follow a strain or a field, and directions in which it slides are pinned. That can leave one cell's modulus a fifth too high. The moduli are Voigt's averages, an upper bound. Neighbours are counted within 1.32 times the cation's usual distance to its three nearest anions, and their means are over the cations. The mean bond length averages each kind of bond's median. The formation energy is from the elements' crystals and molecules, whose runs had their own cutoff and k-meshes, with no correction. The electrons' responses are plain r²SCAN's. The spectrum is of independent electrons on a finer mesh, with the empty bands raised by HSE06's shift. Tauc's line is fitted where α is 30,000 to 200,000 per cm, and no gap is given where it ends well below the cells' lowest transitions. The index is at 633 nm, from ε∞ in a finite field, with that spectrum's dispersion.", "check_against_measurements": {"summary": "Against measurements on dense films and bulk glasses of oxides and oxynitrides, this method's mean error, and its root-mean-square error in a change, were: density 1% low and 5% (45 cases); Young's modulus 18% low and 21% (29 cases); index 1% high and 3% (34 cases); dielectric constant κ 3% low and 37% (76 cases); Tauc gap 13% low and 23% (31 cases, and 1 with no value). Over amorphous materials of all sorts, they were 1% high and 2% for 50 bond lengths, and 1% high and 13% for 53 coordination numbers. No formation energy or thermal conductivity was compared.", "properties": {"density": {"bar": "met", "least_change_taken_as_resolved": "12%"}, "Young's modulus": {"bar": "missed, with an error in a change of 21% (23% among films), against a bar of 11% and 64% for predicting no change", "least_change_taken_as_resolved": "26%"}, "refractive index": {"bar": "missed, with an error in a change of 4.1% among films, against a bar of 3.5% and 19% for predicting no change", "least_change_taken_as_resolved": "7%"}, "dielectric constant κ": {"bar": "missed, with an error in a change of 37% (45% among films), against a bar of 15% and 90% for predicting no change", "least_change_taken_as_resolved": "57%"}, "Tauc gap": {"bar": "missed, with an error in a change of 23%, against a bar of 9% and 39% for predicting no change", "least_change_taken_as_resolved": "26%"}, "mean bond length": {"bar": "missed, with an error in a change of 2.7% among films, against a bar of 2% and 22% for predicting no change", "least_change_taken_as_resolved": "4%"}, "mean coordination number": {"bar": "missed, with an error in a change of 13% (15% among films), against a bar of 10% and 69% for predicting no change", "least_change_taken_as_resolved": "17%"}}}, "atoms_in_the_cell": {"Al": 12, "B": 17, "Ca": 10, "Na": 5, "O": 56}, "density_g_per_cm3": 2.626, "youngs_modulus_gpa": 69.322, "mean_coordination": 4.477, "mean_bond_length_angstrom": 1.959, "formation_energy_ev_per_atom": -2.952, "static_dielectric_constant": 7.178, "refractive_index": 1.606, "tauc_gap_ev": 6.129, "bulk_modulus_gpa": 51.932, "shear_modulus_gpa": 27.132, "electronic_dielectric_constant": 2.542, "hse06_gap_between_levels_at_gamma_ev": 5.621, "failures": [], "structure_from_the_learned_potential": {"cubic_cell_side_angstrom": 10.686, "positions_angstrom": {"Al": [[8.005, 4.436, 1.486], [0.864, 6.905, 3.587], [8.851, 9.191, 9.02], [8.399, 6.43, 7.365], [1.097, 10.649, 5.76], [6.378, 10.286, 1.766], [4.901, 0.351, 9.503], [1.1, 8.472, 0.915], [7.038, 8.804, 6.298], [0.186, 5.159, 5.689], [3.068, 6.887, 5.792], [2.569, 4.785, 7.759]], "B": [[3.382, 9.279, 7.378], [9.121, 2.722, 3.29], [7.302, 0.444, 7.632], [9.648, 8.71, 4.761], [4.461, 3.175, 9.289], [2.687, 6.921, 9.849], [0.791, 2.666, 6.849], [10.222, 0.317, 9.608], [7.783, 5.047, 9.51], [2.909, 0.005, 0.901], [3.044, 2.536, 1.526], [5.45, 3.239, 0.915], [4.766, 6.155, 3.832], [5.435, 10.426, 4.332], [5.054, 4.66, 5.803], [8.856, 9.316, 0.985], [3.282, 0.836, 4.399]], "Ca": [[5.16, 6.381, 8.362], [3.511, 8.387, 2.947], [5.753, 2.832, 3.725], [7.999, 6.526, 4.148], [2.008, 0.835, 8.7], [0.879, 7.855, 8.005], [8.365, 0.445, 4.47], [7.515, 1.909, 10.305], [6.012, 7.071, 0.935], [8.18, 3.374, 6.389]], "Na": [[2.844, 5.358, 1.344], [0.432, 0.557, 2.027], [4.886, 1.681, 6.793], [1.184, 3.004, 3.707], [0.072, 3.369, 0.326]], "O": [[10.018, 7.731, 3.911], [1.775, 7.956, 10.079], [4.522, 6.19, 2.532], [10.625, 3.465, 6.142], [1.781, 3.194, 7.64], [5.339, 5.012, 4.457], [8.851, 0.354, 9.6], [5.838, 3.724, 6.319], [5.497, 8.868, 2.066], [6.189, 0.476, 3.42], [8.182, 4.873, 8.191], [9.308, 7.662, 8.165], [3.117, 1.171, 1.62], [7.865, 1.152, 6.638], [6.636, 3.252, 1.58], [5.918, 0.474, 0.317], [10.643, 9.837, 8.946], [1.554, 5.864, 6.598], [4.504, 7.177, 4.698], [6.864, 7.133, 6.778], [1.949, 3.254, 1.5], [3.948, 5.297, 6.416], [1.465, 7.153, 1.986], [0.607, 5.24, 4.019], [0.652, 1.307, 6.814], [4.036, 1.924, 9.022], [4.052, 10.348, 4.191], [4.034, 4.292, 8.721], [9.308, 3.499, 2.162], [1.99, 7.678, 4.667], [8.213, 8.689, 10.625], [10.383, 9.732, 5.268], [2.159, 9.751, 1.554], [2.106, 5.94, 9.05], [7.592, 5.938, 2.139], [10.222, 9.212, 1.133], [3.895, 1.988, 4.69], [1.924, 0.647, 4.398], [7.573, 9.715, 7.732], [6.372, 0.965, 8.483], [0.339, 1.243, 10.162], [4.311, 3.2, 1.659], [8.407, 4.229, 10.448], [8.158, 10.112, 1.885], [3.365, 10.508, 10.343], [9.963, 1.696, 3.538], [8.028, 2.927, 4.137], [4.266, 10.08, 8.011], [2.148, 9.801, 6.94], [5.509, 3.298, 10.241], [3.958, 6.888, 10.283], [9.228, 5.762, 5.953], [8.282, 8.732, 5.036], [5.986, 9.895, 5.444], [6.842, 5.955, 9.796], [3.522, 7.906, 7.228]]}}, "structure_relaxed_by_dft": {"cubic_cell_side_angstrom": 10.667, "positions_angstrom": {"Al": [[8.002, 4.423, 1.491], [0.856, 6.891, 3.564], [8.829, 9.18, 8.994], [8.383, 6.417, 7.348], [1.092, 10.625, 5.749], [6.363, 10.27, 1.78], [4.9, 0.352, 9.491], [1.097, 8.461, 0.911], [7.004, 8.782, 6.293], [0.175, 5.153, 5.673], [3.056, 6.874, 5.775], [2.559, 4.78, 7.743]], "B": [[3.403, 9.264, 7.362], [9.111, 2.708, 3.291], [7.292, 0.45, 7.627], [9.625, 8.686, 4.754], [4.453, 3.172, 9.275], [2.69, 6.937, 9.826], [0.778, 2.658, 6.839], [10.211, 0.325, 9.585], [7.777, 5.03, 9.491], [2.909, 0.003, 0.91], [3.038, 2.536, 1.534], [5.444, 3.243, 0.921], [4.763, 6.132, 3.817], [5.411, 10.394, 4.322], [5.046, 4.649, 5.801], [8.837, 9.299, 0.988], [3.27, 0.829, 4.385]], "Ca": [[5.143, 6.364, 8.351], [3.502, 8.359, 2.932], [5.747, 2.827, 3.712], [7.98, 6.526, 4.13], [2.007, 0.833, 8.687], [0.876, 7.854, 7.98], [8.35, 0.438, 4.471], [7.503, 1.903, 10.309], [6.011, 7.06, 0.931], [8.168, 3.372, 6.375]], "Na": [[2.846, 5.345, 1.323], [0.431, 0.569, 2.011], [4.886, 1.687, 6.79], [1.168, 3.006, 3.704], [0.067, 3.375, 0.299]], "O": [[9.99, 7.718, 3.885], [1.773, 7.97, 10.05], [4.519, 6.164, 2.515], [10.599, 3.46, 6.12], [1.762, 3.192, 7.642], [5.334, 4.99, 4.45], [8.835, 0.362, 9.576], [5.835, 3.722, 6.333], [5.492, 8.848, 2.088], [6.176, 0.475, 3.421], [8.193, 4.858, 8.175], [9.289, 7.653, 8.144], [3.117, 1.169, 1.631], [7.852, 1.152, 6.624], [6.634, 3.243, 1.587], [5.901, 0.478, 0.335], [10.626, 9.827, 8.909], [1.543, 5.852, 6.578], [4.496, 7.159, 4.682], [6.841, 7.108, 6.773], [1.936, 3.248, 1.5], [3.928, 5.284, 6.396], [1.469, 7.134, 1.968], [0.605, 5.231, 4.007], [0.643, 1.298, 6.803], [4.032, 1.919, 9.006], [4.029, 10.317, 4.16], [4.02, 4.29, 8.706], [9.305, 3.48, 2.157], [1.978, 7.668, 4.651], [8.185, 8.681, 10.602], [10.364, 9.7, 5.275], [2.154, 9.731, 1.561], [2.119, 5.959, 9.015], [7.577, 5.927, 2.134], [10.203, 9.196, 1.125], [3.906, 1.971, 4.693], [1.91, 0.659, 4.387], [7.551, 9.695, 7.722], [6.371, 0.979, 8.485], [0.353, 1.241, 10.152], [4.306, 3.195, 1.669], [8.391, 4.206, 10.432], [8.141, 10.094, 1.895], [3.366, 10.488, 10.33], [9.947, 1.676, 3.55], [8.011, 2.925, 4.131], [4.295, 10.046, 8.012], [2.176, 9.808, 6.921], [5.5, 3.299, 10.227], [3.963, 6.902, 10.27], [9.201, 5.756, 5.927], [8.257, 8.711, 5.039], [5.954, 9.871, 5.442], [6.832, 5.943, 9.768], [3.519, 7.887, 7.209]]}}, "run_times": ["melt and quench on the learned potential PET-MAD-S 1.6 (with VASP's single points, to correct its pressure), 6 runs (96 to 100 atoms): 6,639 to 7,620 s each on 4 vCPUs (AMD EPYC).", "r²SCAN+rVV10 relaxation in VASP, 6 runs (96 to 100 atoms): 427 to 1,472 s each on 16 vCPUs (AMD EPYC, Intel Xeon).", "r²SCAN response to a field in VASP, 4 runs (100 atoms): 1,043 to 1,818 s each on 16 vCPUs (AMD EPYC, Intel Xeon).", "r²SCAN+rVV10 force constants in VASP, 4 runs (100 atoms): 895 to 1,377 s each on 16 vCPUs (AMD EPYC, Intel Xeon).", "r²SCAN+rVV10 elastic constants in VASP, 6 runs (96 to 100 atoms): 1,303 to 2,467 s each on 16 vCPUs (AMD EPYC, Intel Xeon).", "HSE06 levels in VASP, 4 runs (100 atoms): 169 to 183 s each on 16 vCPUs (AMD EPYC).", "r²SCAN optical spectrum in VASP, 4 runs (100 atoms): 666 to 935 s each on 16 vCPUs (AMD EPYC)."]}